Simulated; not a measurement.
{"formula": "Fe3O(TeO3)3Cl", "space_group": "P2_1/c", "property": "Bader charges", "method": {"name": "r²SCAN+U (U = 2.5 eV on Fe), with Bader's analysis of the density", "program": "our DFT code", "known_error": "In our tests on over 100 crystals, our DFT code's and VASP's mean charges of an element differed by 0.01 e in the median, and by about 0.3 e at most, in perchlorates, where our DFT code's match a calculation with all the electrons."}, "notes": ["Sites are numbered by element in the order of the structure's list, and are given only where an element's atoms differ by 0.05 e or more.", "A Bader charge is not an oxidation state: in a salt it's usually smaller, and in an alloy it also counts how the atoms share the space.", "Our own script averages the atoms' charges, and gives any maximum of the density on a bond between two like atoms of a non-metal or metalloid to those atoms.", "The values leave out spin–orbit coupling.", "The remaining notes are on the crystal's structure and ground state.", "In our tests on oxides, the gap in r²SCAN with a U missed measured ones by 0.5 eV on average, and was about as often too wide as too narrow.", "r²SCAN+U can choose the wrong magnetic order, or give one to a crystal that really has none."], "structure": {"cell": {"a": 4.934, "b": 16.276, "c": 13.021, "beta": 109.78}, "sites": [["Fe", "4e", 0.1345, 0.065, 0.0938], ["Fe", "4e", 0.2072, 0.2376, 0.72], ["Fe", "4e", 0.3594, 0.0523, 0.8972], ["Te", "4e", 0.169, 0.6194, 0.2153], ["Te", "4e", 0.3677, 0.5851, 0.8003], ["Te", "4e", 0.434, 0.2468, 0.9966], ["Cl", "4e", 0.4252, 0.5884, 0.0521], ["O", "4e", 0.0106, 0.651, 0.3306], ["O", "4e", 0.0579, 0.5275, 0.6938], ["O", "4e", 0.1395, 0.6696, 0.8175], ["O", "4e", 0.15, 0.233, 0.3595], ["O", "4e", 0.2376, 0.2013, 0.5781], ["O", "4e", 0.249, 0.5269, 0.5021], ["O", "4e", 0.2682, 0.1368, 0.9952], ["O", "4e", 0.437, 0.7019, 0.2547], ["O", "4e", 0.4502, 0.5408, 0.309], ["O", "4e", 0.4625, 0.1345, 0.8003]], "relaxed_in": "r²SCAN+U (U = 2.5 eV on Fe)", "starting_structure": "a calculated one from the Materials Project"}, "values": {"mean_charges_e": {"Fe": 1.97, "Te": 2.4, "Cl": -0.67, "O": -1.24}, "charges_of_unlike_sites_e": {"O1": -1.25, "O2": -1.27, "O3": -1.22, "O4": -1.23, "O5": -1.21, "O6": -1.25, "O7": -1.26, "O8": -1.23, "O9": -1.27, "O10": -1.25}, "mean_basin_volumes_Å3": {"Fe": 7.7, "Te": 18.3, "Cl": 29.1, "O": 13.7}}, "ground_state": {"method": "r²SCAN+U", "program": "our DFT code", "energy_above_hull_meV_per_atom": 1, "magnetic_order": "antiferromagnetic"}, "run_times": {"this_property": ["Our DFT code, r²SCAN+U single point with Bader charges (68 atoms, 48 k-points, spin-polarised): 11 min on 16 vCPUs (Intel Xeon)."]}}